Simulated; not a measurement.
{"formula": "C6H6N4S2", "space_group": "P2_1/c", "property": "Bader charges", "method": {"name": "r²SCAN+rVV10, with Bader's analysis of the density", "program": "our DFT code", "known_error": "In our tests on over 100 crystals, our DFT code's and VASP's mean charges of an element differed by 0.01 e in the median, and by about 0.3 e at most, in perchlorates, where our DFT code's match a calculation with all the electrons."}, "notes": ["Sites are numbered by element in the order of the structure's list, and are given only where an element's atoms differ by 0.05 e or more.", "A Bader charge is not an oxidation state: in a salt it's usually smaller, and in an alloy it also counts how the atoms share the space.", "Our own script averages the atoms' charges, and gives any maximum of the density on a bond between two like atoms of a non-metal or metalloid to those atoms.", "The remaining notes are on the crystal's structure and ground state.", "In a crystal of molecules, the gap in r²SCAN+rVV10 was typically 35 to 45% narrower than by G₀W₀ in our tests."], "structure": {"cell": {"a": 5.102, "b": 11.245, "c": 8.08, "beta": 126.35}, "sites": [["C", "4e", 0.0394, 0.0069, 0.2843], ["C", "4e", 0.0604, 0.5307, 0.0953], ["C", "4e", 0.3455, 0.6701, 0.3301], ["H", "4e", 0.2133, 0.5581, 0.808], ["H", "4e", 0.3247, 0.204, 0.6134], ["H", "4e", 0.47, 0.1922, 0.4659], ["N", "4e", 0.281, 0.6233, 0.1609], ["N", "4e", 0.4453, 0.2404, 0.5624], ["S", "4e", 0.1425, 0.6034, 0.4204]], "relaxed_in": "r²SCAN+rVV10", "starting_structure": "a measured one from the Crystallography Open Database"}, "values": {"mean_charges_e": {"C": 0.43, "H": 0.35, "N": -1.29, "S": 0.23}, "charges_of_unlike_sites_e": {"C1": -0.26, "C2": 0.46, "C3": 1.1, "H1": 0.13, "H2": 0.45, "H3": 0.48}, "mean_basin_volumes_Å3": {"C": 8.9, "H": 4.0, "N": 15.4, "S": 23.8}}, "ground_state": {"method": "r²SCAN+rVV10", "program": "our DFT code", "energy_above_hull_meV_per_atom": 170, "magnetic_order": "none"}, "run_times": {"this_property": ["Our DFT code, r²SCAN+rVV10 single point with Bader charges (36 atoms, 120 k-points): 21 s on 16 vCPUs (AMD EPYC)."]}}